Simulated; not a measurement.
{"formula": "FeAlBr6", "space_group": "Cm", "property": "magnetic ground state among collinear orders", "method": {"name": "r²SCAN+U+rVV10 (U = 2.5 eV on Fe)", "program": "dft", "known_error": "On oxides and halides with a U in our tests, it told rightly whether a magnet has a net moment or is an antiferromagnet in 158 of 184, missed measured ordered moments by 0.3 μB on average, and gave an order to 10 of 11 that really have none. Its competing phases and elements may have used any of our builds. Put on one zero, their energies agreed within 0.13 meV per atom in nine of ten, but about one magnetic run in fifty ended in another state."}, "notes": ["The moments are spins alone, and a site's is that within a sphere whose radius is about 0.4 of its atom's shortest bond.", "A label such as Br3 counts that element's sites, in the structure's order.", "In our tests on five chlorides and bromides, the gap in r²SCAN with a U was up to 1.5 eV too narrow."], "caution": "Some of these results are doubtful; see the notes after them.", "values": {"magnetic_order": "antiferromagnetic", "kind_of_order_is_decided_in_this_method": true, "net_moment_μB_per_formula_unit": 0.0, "site_moments_μB": {"Fe": [3.84, -3.84], "Br3": [0.18, -0.18], "Br4": [0.16, -0.16], "Br5": [0.08, -0.08]}, "list_of_orders": [{"order": "the ground state's order (spins opposed in none of the Fe–Fe pairs at 7.20 Å, all at 7.27 Å and none at 7.29 Å)", "energy_meV_per_magnetic_atom": -6.8}, {"order": "spins opposed in all of the Fe–Fe pairs at 7.20 Å, half at 7.27 Å and none at 7.29 Å", "energy_meV_per_magnetic_atom": -6.3}, {"order": "spins opposed in all of the Fe–Fe pairs at 7.20 Å, half at 7.27 Å and all at 7.29 Å", "energy_meV_per_magnetic_atom": -5.8}, {"order": "spins opposed in none of the Fe–Fe pairs at 7.20 Å, half at 7.27 Å and all at 7.29 Å", "energy_meV_per_magnetic_atom": -4.3}, {"order": "parallel spins", "energy_meV_per_magnetic_atom": 0}]}, "structure": {"cell": {"a": 12.579, "b": 7.284, "c": 7.21, "beta": 125.06}, "sites": [["Fe", "2a", 0, 0, 0], ["Al", "2a", 0.3069, 0, 0.1481], ["Br", "2a", 0.3464, 0, 0.8799], ["Br", "2a", 0.4754, 0, 0.5137], ["Br", "2a", 0.8219, 0, 0.6352], ["Br", "2a", 0.9689, 0, 0.2835], ["Br", "4b", 0.1572, 0.2432, 0.0712]], "relaxed_in": "r²SCAN+U+rVV10 (U = 2.5 eV on Fe)", "starting_structure": "a guess, made by putting other elements into another crystal's structure, and relaxing or resizing it with learned potentials"}, "ground_state": {"method": "r²SCAN+U+rVV10", "program": "dft", "energy_above_hull_meV_per_atom": 61}, "notes_on_the_results": {"notes": ["By their coarse meshes of k-points, the list's energies can be several meV off.", "Spins are parallel out to 7.21 Å, and opposed in all of the Fe–Fe pairs at 7.26 Å and in none at 7.28 Å. The spins form alternating (100) layers, 5.1 Å apart. With its spins parallel, the net moment is 5.00 μB per formula unit, which counts the spin outside the spheres too.", "This is the lowest state found from seven collinear starts. The list's distances and energies, per Fe, are from rougher runs with fewer k-points, on the structure relaxed from parallel spins. With the two compared states relaxed and with the full k-points, this state lies 7.0 meV per Fe below parallel spins. The list leaves out the state without moments, which lies at +3318."]}}